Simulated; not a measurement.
{"material": "amorphous SiO₂/largely crystalline HfO₂ with an oxide layer of 75% W and 25% Na", "family": "dipole layers between amorphous silica and largely crystalline hafnia", "design": {"dopant": "W", "codopant": "Na", "share": 25}, "added_cations_1e14_per_cm2": {"Na": 1.81, "W": 5.44}, "method": "Learned potentials made this structure. NEP89 quenched the two films, and PET-MAD relaxed them, and then, with every mass set to 25 u, melted the middle of the stack at 5000 K, held it at 3200 K for 4.5 ps, cooled it to 1400 K in 9 ps and then to 100 K, and relaxed it. r²SCAN at 500 eV (PAW, Γ point, dipole correction) then relaxed it for up to 12 steps, towards 0.12 eV/Å. Atoms tagged 0 stayed where the potentials put them, and those tagged 2 moved as one body. The undoped stacks' and crystalline oxides' values were calculated beforehand in the DFT code, with the same PAW files. A threshold shift is the vacuum step of a blank, which is the same stack with a layer of HfO₂, less this stack's.", "check_against_measurements": "This method missed its check: for six elements, differences between mean shifts were 0.32 V off, where 0.25 was allowed and predicting no change gives 0.44. That supports a large change's direction, and not its size. The other quantities are unchecked. No measured shift was compared for Na. No measured shift was compared for W.", "limits": "There is no silicon channel, gate metal or fixed charge, and the layer was put at the interface by hand. The potentials have no explicit long-range electrostatics. PET-MAD's energies favour large dipoles more than r²SCAN's do, so it probably exaggerates differences between layers. The slab's free faces can set its gap. The melt's height is fixed by an assumed volume for each oxide, which the added thickness mostly repeats.", "note": "This is one small glass. Its step scatters from glass to glass by 0.6 to 1.2 V, depending on the layer, so only the mean of many is a prediction. A state's shares are as the DFT code divides it among the atoms, and another division would give other shares.", "zero_of_the_shifts": "The blank only adds HfO₂ to HfO₂, which should shift nothing, yet its vacuum step lies 0.26 ± 0.05 V from that of the stack with no layer, for an unknown cause. So the zero of these shifts is unsure by about that much, and those from the blank were mostly more negative than the measured ones.", "threshold_shift_of_all_cells_V": {"mean": -0.614, "standard_error": 0.08, "cells": 126, "mean_from_the_stack_with_no_layer": -0.355}, "r2SCAN": {"vacuum_step_hafnia_less_silica_eV": -3.097, "slab_gap_eV": 1.453, "highest_filled_state_shares": {"O": 0.95, "Si": 0.05, "Hf": 0.0, "Na": 0.0, "W": 0.0}, "lowest_empty_state_shares": {"O": 0.34, "Si": 0.0, "Hf": 0.04, "Na": 0.0, "W": 0.61}, "threshold_shift_V": 1.727, "largest_force_left_eV_per_angstrom": 0.055, "dopants": {"Na": {"effective_coordination_number": 4.8, "oxygen_bond_angstrom": 2.532, "share_of_its_oxygens_on_Si": 0.0, "share_of_its_oxygens_on_Hf": 0.64}, "W": {"effective_coordination_number": 4.39, "oxygen_bond_angstrom": 1.84, "share_of_its_oxygens_on_Si": 0.11, "share_of_its_oxygens_on_Hf": 0.56}}, "Si_O_Si_bridges": 47, "oxygens_on_one_Si": 3, "O_O_bonds": 0}, "structure_from_the_learned_potentials": {"cell_angstrom": [10.5, 10.5, 30.0], "elements": "O O Si O O O O Si Si O O Si O O O Si O O Si Si Si O O Si O O O Si O O Si Si O O O O O Si Si O O O Si Si O O Si O O Si O O O O O O O O O Si O Si Si O O O O Si Si O O Si Hf O O O Hf Hf O O O Hf O Hf O Hf Hf O O Hf Hf O O O O Hf O O O O Hf Hf O Hf Hf O O O O O O O O O Hf Hf Hf Hf O O O O O Hf O O Hf O O O O Hf O O O Hf Hf O O O Hf O O O Na O W O O O W O O W O O O O O O O O O O W W Na W O O O", "tags": "100010111010110001101101111100110011101101010001000101011110010100001000112212121111212222222122211212122112112211121222122111111112122211221221111111111111111111111111111", "positions_angstrom": [[9.864, 2.257, 10.863], [0.514, 7.755, 8.006], [7.578, 5.099, 6.044], [5.448, 2.96, 7.398], [10.336, 10.039, 10.777], [6.96, 9.418, 5.827], [9.776, 7.62, 12.009], [8.804, 3.381, 11.343], [2.975, 0.302, 9.618], [1.35, 4.02, 5.46], [1.07, 9.345, 13.044], [0.034, 3.964, 6.444], [1.474, 1.24, 9.649], [3.757, 8.641, 13.183], [3.249, 5.728, 5.69], [6.077, 6.374, 8.298], [7.47, 6.648, 5.47], [9.916, 6.251, 9.781], [10.439, 0.982, 9.971], [3.808, 7.034, 6.454], [6.089, 3.266, 10.45], [7.681, 3.507, 10.17], [5.039, 7.69, 5.625], [7.239, 10.056, 12.324], [1.152, 5.778, 11.77], [7.055, 9.947, 10.723], [5.907, 1.687, 10.422], [5.331, 5.731, 11.299], [6.71, 7.757, 7.731], [0.316, 5.029, 7.636], [5.987, 0.216, 9.687], [2.568, 9.174, 12.162], [4.504, 6.445, 7.828], [2.979, 3.756, 7.531], [8.207, 2.889, 12.784], [2.786, 0.008, 11.329], [9.263, 4.868, 11.818], [4.164, 3.02, 8.355], [10.12, 6.151, 11.382], [8.802, 9.895, 12.806], [4.05, 3.232, 5.207], [2.017, 6.063, 9.32], [5.555, 2.891, 5.792], [10.119, 9.212, 12.132], [9.461, 0.794, 8.638], [3.743, 1.508, 8.764], [9.966, 0.881, 7.108], [4.57, 9.994, 9.77], [0.534, 10.145, 6.796], [2.902, 4.169, 5.94], [2.411, 9.718, 8.535], [6.072, 6.255, 9.931], [6.595, 4.036, 5.28], [5.859, 4.25, 11.748], [0.008, 2.388, 6.832], [6.414, 9.009, 13.206], [5.623, 6.724, 12.528], [3.729, 5.699, 11.232], [2.325, 7.972, 11.114], [0.559, 6.25, 8.646], [9.084, 4.483, 5.878], [5.234, 7.973, 13.449], [1.488, 8.949, 7.45], [4.838, 3.853, 9.571], [8.576, 0.774, 6.298], [6.12, 1.372, 5.617], [6.996, 5.216, 7.579], [7.029, 0.372, 6.553], [2.355, 6.378, 10.863], [2.605, 8.134, 6.564], [6.599, 0.377, 8.177], [6.583, 7.89, 6.106], [1.717, 2.131, 19.339], [2.994, 9.012, 21.138], [6.51, 5.509, 24.785], [1.591, 0.261, 22.979], [4.377, 3.854, 20.659], [2.702, 9.008, 23.261], [9.965, 9.714, 15.911], [9.368, 3.759, 22.78], [7.706, 0.801, 15.188], [8.411, 0.177, 16.953], [5.817, 3.802, 19.073], [9.669, 3.802, 20.673], [4.068, 2.011, 24.749], [1.742, 8.899, 19.485], [0.116, 0.258, 24.366], [4.121, 0.262, 22.785], [9.317, 2.01, 24.74], [2.705, 2.011, 23.27], [7.952, 5.508, 23.257], [9.315, 5.514, 24.736], [6.512, 9.004, 24.785], [0.863, 0.256, 19.302], [1.259, 2.009, 24.793], [5.367, 0.255, 24.37], [4.119, 3.758, 22.786], [1.138, 7.522, 15.157], [8.38, 3.867, 18.968], [6.838, 3.756, 22.978], [4.357, 7.263, 20.693], [5.365, 7.256, 24.363], [6.031, 0.314, 19.289], [5.366, 3.757, 24.371], [7.954, 2.008, 23.263], [8.231, 5.441, 21.061], [5.553, 5.597, 20.803], [1.588, 3.759, 22.979], [7.33, 9.086, 17.323], [5.549, 8.944, 20.895], [9.366, 7.258, 22.774], [6.838, 0.257, 22.975], [3.0, 5.494, 21.148], [8.269, 7.248, 19.225], [6.935, 2.111, 19.499], [0.113, 3.759, 24.368], [7.062, 9.024, 19.418], [2.702, 5.51, 23.263], [1.258, 5.511, 24.787], [9.37, 0.262, 22.778], [6.58, 0.953, 12.873], [4.116, 7.256, 22.779], [6.511, 2.005, 24.789], [4.494, 0.221, 20.693], [8.232, 2.054, 21.05], [2.967, 1.927, 20.927], [9.785, 0.247, 20.693], [5.441, 2.081, 20.938], [8.615, 0.099, 19.047], [6.904, 6.086, 17.176], [8.264, 9.047, 21.112], [0.113, 7.258, 24.36], [5.03, 0.96, 16.635], [1.585, 7.259, 22.968], [4.068, 9.006, 24.735], [7.952, 9.007, 23.255], [6.976, 5.586, 19.322], [3.035, 3.973, 19.149], [6.836, 7.258, 22.968], [1.26, 9.005, 24.785], [9.645, 7.239, 20.691], [9.317, 9.009, 24.731], [4.066, 5.511, 24.741], [2.71, 10.26, 15.362], [9.307, 7.077, 17.097], [0.287, 8.956, 20.946], [7.161, 2.183, 14.137], [4.448, 8.814, 17.025], [1.672, 9.048, 17.334], [5.707, 2.941, 14.658], [3.636, 0.067, 17.039], [2.956, 7.118, 19.258], [0.237, 2.066, 20.879], [8.951, 3.354, 17.035], [7.498, 1.997, 17.522], [0.512, 7.236, 19.116], [4.248, 5.941, 16.926], [0.595, 3.815, 19.147], [1.657, 5.552, 17.555], [9.708, 4.912, 16.945], [2.612, 1.554, 17.535], [0.318, 5.519, 20.811], [10.084, 1.986, 17.082], [8.266, 3.342, 15.369], [1.718, 5.536, 19.241], [1.168, 9.161, 15.619], [4.437, 3.49, 16.846], [5.428, 7.165, 16.845], [3.473, 10.194, 18.974], [5.445, 7.464, 15.004], [5.689, 7.358, 18.92]]}, "structure_after_r2SCAN": {"cell_angstrom": [10.5, 10.5, 30.0], "elements": "O O Si O O O O Si Si O O Si O O O Si O O Si Si Si O O Si O O O Si O O Si Si O O O O O Si Si O O O Si Si O O Si O O Si O O O O O O O O O Si O Si Si O O O O Si Si O O Si Hf O O O Hf Hf O O O Hf O Hf O Hf Hf O O Hf Hf O O O O Hf O O O O Hf Hf O Hf Hf O O O O O O O O O Hf Hf Hf Hf O O O O O Hf O O Hf O O O O Hf O O O Hf Hf O O O Hf O O O Na O W O O O W O O W O O O O O O O O O O W W Na W O O O", "tags": "100010111010110001101101111100110011101101010001000101011110010100001000112212121111212222222122211212122112112211121222122111111112122211221221111111111111111111111111111", "positions_angstrom": [[9.856, 2.259, 10.849], [0.514, 7.755, 8.006], [7.578, 5.099, 6.044], [5.448, 2.96, 7.398], [10.35, 10.041, 10.768], [6.96, 9.418, 5.827], [9.743, 7.614, 12.006], [8.784, 3.384, 11.29], [2.97, 0.307, 9.611], [1.35, 4.02, 5.46], [1.028, 9.327, 13.057], [0.034, 3.964, 6.444], [1.474, 1.253, 9.648], [3.746, 8.636, 13.14], [3.249, 5.728, 5.69], [6.077, 6.374, 8.298], [7.47, 6.648, 5.47], [9.916, 6.243, 9.787], [10.441, 0.989, 9.956], [3.808, 7.034, 6.454], [6.104, 3.273, 10.399], [7.688, 3.548, 10.102], [5.039, 7.69, 5.625], [7.211, 10.025, 12.267], [1.129, 5.77, 11.787], [7.052, 9.915, 10.675], [5.95, 1.694, 10.392], [5.313, 5.701, 11.271], [6.71, 7.757, 7.731], [0.316, 5.029, 7.636], [5.98, 0.217, 9.666], [2.547, 9.168, 12.136], [4.504, 6.445, 7.828], [2.979, 3.756, 7.531], [8.11, 2.844, 12.684], [2.745, 0.009, 11.327], [9.245, 4.851, 11.824], [4.164, 3.02, 8.355], [10.1, 6.138, 11.383], [8.772, 9.914, 12.766], [4.05, 3.232, 5.207], [2.008, 6.05, 9.331], [5.555, 2.891, 5.792], [10.078, 9.206, 12.097], [9.461, 0.794, 8.638], [3.743, 1.508, 8.764], [9.966, 0.881, 7.108], [4.559, 10.008, 9.804], [0.534, 10.145, 6.796], [2.902, 4.169, 5.94], [2.411, 9.718, 8.535], [6.065, 6.246, 9.928], [6.595, 4.036, 5.28], [5.862, 4.227, 11.721], [0.008, 2.388, 6.832], [6.43, 8.964, 13.173], [5.618, 6.693, 12.498], [3.708, 5.686, 11.253], [2.273, 7.958, 11.118], [0.559, 6.25, 8.646], [9.084, 4.483, 5.878], [5.218, 7.96, 13.372], [1.488, 8.949, 7.45], [4.828, 3.86, 9.567], [8.576, 0.774, 6.298], [6.12, 1.372, 5.617], [6.996, 5.216, 7.579], [7.029, 0.372, 6.553], [2.333, 6.358, 10.871], [2.605, 8.134, 6.564], [6.599, 0.377, 8.177], [6.583, 7.89, 6.106], [1.573, 2.082, 19.167], [2.847, 8.964, 20.957], [6.38, 5.472, 24.61], [1.461, 0.224, 22.804], [4.231, 3.815, 20.483], [2.572, 8.971, 23.085], [9.816, 9.674, 15.722], [9.238, 3.723, 22.605], [7.553, 0.815, 15.057], [8.256, 0.15, 16.768], [5.66, 3.766, 18.924], [9.526, 3.747, 20.492], [3.937, 1.974, 24.574], [1.587, 8.883, 19.289], [-0.015, 0.221, 24.191], [3.991, 0.225, 22.61], [9.186, 1.974, 24.565], [2.575, 1.974, 23.094], [7.822, 5.472, 23.082], [9.184, 5.477, 24.561], [6.381, 8.967, 24.61], [0.674, 0.229, 19.107], [1.128, 1.972, 24.618], [5.236, 0.219, 24.194], [3.988, 3.721, 22.61], [0.921, 7.448, 15.068], [8.219, 3.818, 18.824], [6.707, 3.72, 22.803], [4.206, 7.236, 20.522], [5.235, 7.219, 24.188], [5.864, 0.282, 19.113], [5.236, 3.72, 24.195], [7.823, 1.971, 23.087], [8.104, 5.406, 20.898], [5.405, 5.566, 20.651], [1.458, 3.722, 22.804], [7.192, 9.035, 17.156], [5.407, 8.918, 20.736], [9.235, 7.221, 22.598], [6.708, 0.221, 22.8], [2.858, 5.459, 20.98], [8.112, 7.216, 19.061], [6.775, 2.074, 19.342], [-0.017, 3.722, 24.193], [6.911, 8.997, 19.248], [2.572, 5.474, 23.088], [1.127, 5.475, 24.612], [9.239, 0.226, 22.603], [6.448, 0.89, 12.78], [3.986, 7.22, 22.604], [6.38, 1.968, 24.614], [4.343, 0.183, 20.512], [8.094, 2.016, 20.883], [2.826, 1.908, 20.754], [9.631, 0.216, 20.513], [5.299, 2.043, 20.782], [8.438, 0.08, 18.879], [6.719, 6.022, 17.066], [8.125, 9.018, 20.937], [-0.017, 7.222, 24.185], [4.846, 0.914, 16.44], [1.454, 7.222, 22.793], [3.938, 8.97, 24.56], [7.822, 8.971, 23.08], [6.828, 5.542, 19.177], [2.879, 3.958, 18.974], [6.706, 7.221, 22.792], [1.129, 8.969, 24.61], [9.502, 7.225, 20.502], [9.187, 8.973, 24.555], [3.936, 5.475, 24.565], [2.573, 10.222, 15.18], [8.945, 7.055, 16.762], [0.146, 8.937, 20.771], [6.976, 2.182, 13.983], [4.294, 8.789, 16.934], [1.542, 9.065, 17.137], [5.483, 2.902, 14.443], [3.448, 0.03, 16.849], [2.804, 7.061, 19.079], [0.103, 2.023, 20.724], [8.75, 3.329, 16.864], [7.331, 1.967, 17.373], [0.363, 7.229, 18.939], [4.063, 5.933, 16.746], [0.435, 3.744, 18.963], [1.452, 5.508, 17.38], [9.505, 4.887, 16.812], [2.446, 1.526, 17.353], [0.184, 5.484, 20.585], [9.889, 1.966, 16.824], [7.993, 3.39, 15.232], [1.564, 5.5, 19.059], [1.004, 9.113, 15.404], [4.219, 3.462, 16.479], [5.263, 7.141, 16.736], [3.289, 10.195, 18.819], [5.383, 7.456, 14.928], [5.531, 7.33, 18.788]]}, "run_times": ["melt and quench of 2 cells with the learned potential PET-MAD, 64 runs (171 atoms): 2,325 to 6,696 s each on 4 vCPUs (AMD EPYC, Intel Xeon).", "r²SCAN relaxation, 127 runs (171 atoms): 141 to 1,203 s each on 16 vCPUs (AMD EPYC, Intel Xeon).", "HSE06 single point, 4 runs (171 atoms): 728 to 1,085 s each on 16 vCPUs (AMD EPYC, Intel Xeon)."]}